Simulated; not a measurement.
{"material": "amorphous Hf₆₀La₃₀Si₁₀ oxide", "nominal_atomic_percent": {"Hf": 21.05, "La": 10.53, "O": 64.91, "Si": 3.51}, "how_its_cells_were_made": "The learned potential PET-MAD-S 1.6 cooled 6 melts of about 99 atoms (starting temperature 4100 to 4500 K) at 91 to 99 K/ps, with its pressure corrected to DFT's, to 45% of their starting temperature, and then to 300 K in a few ps. VASP, in r²SCAN+rVV10 without spin, then relaxed each glass's atoms and volume at 0 K. Springs kept the hot anions from pairing. So fast a quench leaves more disorder than a real glass has, and the composition may really crystallise or unmix.", "cell": "Number 4 of 6. One cell's values scatter about the glass's.", "atoms_in_the_cell": {"Hf": 21, "La": 10, "O": 65, "Si": 4}, "structure": {"method": "A learned potential's quench, last relaxed in r²SCAN+rVV10 by our DFT code.", "cubic_cell_side_angstrom": 11.073, "positions_angstrom": {"Hf": [[1.78, 5.97, 1.37], [9.55, 9.82, 10.5], [6.88, 10.39, 5.93], [6.83, 4.45, 9.64], [7.2, 5.65, 3.64], [10.04, 4.07, 4.51], [0.96, 9.1, 3.54], [2.9, 10.83, 5.97], [1.25, 3.44, 9.62], [1.56, 0.48, 8.78], [10.33, 9.38, 7.16], [1.37, 8.34, 9.48], [4.56, 9.8, 8.54], [9.1, 7.93, 4.5], [6.85, 2.16, 4.61], [9.63, 7.06, 1.12], [8.98, 0.15, 2.56], [6.38, 9.48, 3.03], [9.15, 3.8, 1.21], [10.52, 0.97, 5.26], [6.4, 7.63, 11.02]], "La": [[6.74, 1.23, 0.06], [4.88, 2.21, 7.93], [2.66, 3.42, 4.56], [0.96, 1.33, 1.79], [3.8, 5.75, 9.44], [3.38, 9.29, 0.98], [4.62, 3.94, 1.32], [1.24, 6.0, 6.95], [4.1, 7.14, 4.12], [8.92, 1.82, 8.11]], "O": [[10.48, 3.39, 2.69], [9.89, 2.78, 6.02], [5.54, 4.79, 7.8], [6.44, 9.23, 7.72], [8.9, 5.69, 10.62], [6.91, 1.34, 6.48], [7.24, 3.61, 0.38], [10.87, 8.11, 10.87], [0.16, 7.78, 7.93], [9.19, 5.94, 4.72], [2.42, 7.24, 10.96], [5.44, 5.53, 2.83], [2.66, 9.87, 7.8], [5.59, 2.25, 2.89], [8.7, 1.83, 1.51], [10.31, 8.04, 2.78], [3.68, 1.01, 4.5], [2.15, 7.66, 2.59], [10.98, 5.58, 1.24], [4.94, 8.49, 10.05], [0.65, 10.9, 6.5], [8.88, 8.92, 8.71], [7.52, 7.61, 3.19], [8.47, 5.54, 2.01], [3.21, 2.03, 2.22], [7.43, 10.49, 1.58], [3.69, 5.48, 5.87], [6.95, 2.49, 9.05], [4.91, 3.55, 10.05], [5.55, 8.87, 4.75], [1.86, 10.4, 2.32], [8.74, 1.35, 4.19], [2.45, 4.18, 8.24], [7.89, 3.79, 4.02], [2.48, 9.16, 4.87], [10.73, 10.79, 3.64], [5.29, 3.42, 5.58], [2.33, 10.01, 10.18], [10.26, 3.5, 10.54], [6.26, 0.24, 4.22], [6.19, 6.0, 5.43], [0.26, 2.03, 8.48], [0.77, 4.78, 5.03], [8.16, 9.79, 4.2], [4.95, 0.33, 9.5], [11.06, 10.19, 9.03], [10.3, 10.78, 1.01], [2.82, 4.95, 2.74], [7.08, 6.98, 8.94], [0.12, 5.21, 8.96], [2.67, 7.28, 8.29], [8.26, 8.36, 0.27], [5.43, 8.21, 1.67], [8.66, 4.31, 8.52], [5.76, 5.8, 10.94], [4.76, 10.84, 2.21], [9.03, 10.88, 6.56], [1.88, 1.68, 10.43], [8.43, 0.3, 9.92], [10.86, 8.57, 5.31], [0.95, 1.93, 4.37], [4.82, 10.75, 6.68], [2.36, 4.52, 0.02], [8.35, 8.13, 6.47], [2.73, 1.37, 7.32]], "Si": [[4.36, 1.12, 3.02], [9.77, 4.81, 9.57], [7.65, 8.14, 7.99], [5.23, 4.96, 6.2]]}}, "density": {"method": "The volume that VASP's r²SCAN+rVV10 gave after the learned potential's quench.", "known_error": "It was 4% from the measured density (root mean square) in 45 oxide glasses and dense films.", "g_per_cm3": 7.69}, "thermal_conductivity": {"method": "Calculated by the harmonic theory of Allen and Feldman, in r²SCAN+rVV10 without spin, by our plane-wave PAW DFT code. That relaxed the cell's atoms again at its volume, to 0.003 eV/Å, and found its force constants by perturbation theory, at 500 eV and Γ. They were interpolated to 4×4×4 wavevectors, with the long-ranged forces of the Born charges. A mode's diffusivity sums its couplings to the others by the heat flux, and we gave that sum's delta function a Gaussian's standard deviation of 1.1 meV, which is four spacings of the lower half of the modes. The modes have Bose–Einstein statistics, and the structure is frozen at every temperature. Anharmonicity, the long free paths of sound waves, any electrons' heat and a film's interfaces are left out.", "known_error": "It usually reads low, and it failed its check on films. For about 55 bulk oxide glasses at room temperature, it gave a median 0.8 of the measured value, and 0.65 to 1.1 for eight in ten. About a quarter of those were measured as diffusivities, which we multiplied by our own heat capacities. For 19 oxide and nitride films the median was 0.8 too, but that range was 0.5 to 1.6, and it predicted the changes between one laboratory's films no better than assuming none. In–Zn and In–Ga–Zn oxides read 0.45 to 0.75, and no oxide of Hf or Zr could be checked. Other temperatures are nearly unchecked, and the cold values can be much lower still, as Si₃N₄'s was at 100 K.", "at_300_k_w_per_m_k": 0.73, "along_x_y_and_z_at_300_k_w_per_m_k": [0.728, 0.754, 0.709], "by_temperature_w_per_m_k": {"100 K": 0.384, "150 K": 0.517, "200 K": 0.613, "250 K": 0.682, "300 K": 0.73, "400 K": 0.79, "500 K": 0.823, "600 K": 0.842}}, "dielectric_response": {"method": "Perturbation theory in r²SCAN+rVV10 by our DFT code, on a shifted 2×2×2 mesh, with the ions' part from the harmonic modes at Γ. One soft mode can dominate that part in a cell.", "known_error": "These weren't themselves checked against measurements. In 356 oxide cells both constants were a median 2% above those of a method in VASP, whose static constant erred by about 25% against measured oxides. That one was 1.6 to 1.8 times too high for five of nine films with much La or Zr, and only 0.4 to 0.6 of the four highest measured constants, those of Nb₂O₅, SrTa₂O₆, LaLuO₃ and a bismuth borate.", "electronic_dielectric_constant": 4.05, "static_dielectric_constant": 18.7, "mean_born_charges_e": {"Hf": 4.84, "La": 4.2, "O": -2.42, "Si": 3.36}}, "run_times": ["r²SCAN+rVV10 relaxation, perturbation theory with a field and Allen–Feldman sums in our DFT code (100 atoms): 886 s on 16 vCPUs (AMD EPYC)."]}